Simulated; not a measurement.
{"formula": "Mn3ZnCN", "space_group": "P-3m1", "property": "magnetic moments under pressure", "method": {"name": "r²SCAN, from cells of slightly less and more volume with the shape and atoms relaxed, at 0 K", "program": "dft", "known_error": "In our tests of r²SCAN on three strongly magnetic metals, the net moment's fall with pressure was within 12% of the measured one in two of them, but three times too small in YFe₂, and in 29 crystals whose d ln m/d ln V was 1 or more, another meta-GGA found no magnetic order in half, and typically differed by a factor of two in the rest."}, "notes": ["r²SCAN can give V, Cr or Mn moments that are too large, or that the real metal lacks, and may then make it far too soft. In one test, on ten metals in which a third or more of the atoms were of those elements and had at least 1 μB, three bulk moduli were 24 to 43% below the measured ones, and the rest within 18%.", "The remaining notes are on the crystal's structure and ground state.", "r²SCAN can give a metal moments that are too large, or that the real one lacks, and can choose the wrong order.", "r²SCAN's large moments on Mn made several metals' volumes over 5% too large in our tests."], "caution": "The crystal's structure or ground state is in some doubt; see the notes after the results.", "values": {"log_moment_slope_with_log_volume": 0.85, "hydrostatic_bulk_modulus_GPa": 139}, "structure": {"cell": {"a": 2.893, "c": 17.762}, "sites": [["Mn", "1a", 0, 0, 0], ["Mn", "1b", 0, 0, 0.5], ["Mn", "2d", "1/3", "2/3", 0.1284], ["Mn", "2d", "1/3", "2/3", 0.3665], ["Zn", "2c", 0, 0, 0.2464], ["C", "2d", "1/3", "2/3", 0.9296], ["N", "2d", "1/3", "2/3", 0.5688]], "relaxed_in": "r²SCAN", "starting_structure": "a calculated one from the Open Quantum Materials Database"}, "ground_state": {"method": "r²SCAN", "program": "dft", "energy_above_hull_meV_per_atom": 70, "magnetic_order": "antiferromagnetic"}, "notes_on_the_results": {"notes": ["With 2% less and more volume (steps of 0.02 in ln V), and the shape and atoms relaxed, in the same magnetic order, the pressure changes by +2.93 and −2.63 GPa, which is a bulk modulus of 139 GPa. Each 1% of volume changes a by 0.32% and c by 0.36%.", "The integral of the spin density's size, which is 1.66 μB per atom, changes by −1.71% when squeezed and by +1.69% when stretched, so d ln m/d ln V is 0.85.", "The remaining notes are on the crystal's structure and ground state.", "In its magnetic order, a distortion strains the crystal by up to 2.2% and shifts atoms by up to 0.05 Å, which is averaged out in the structure that is given."]}, "run_times": {"this_property": ["r²SCAN relaxation in a fixed cell, 7 runs (24 atoms, 336 k-points, spin-polarised): from 57 s (4 steps) to 3.7 min (3 steps) on 16 vCPUs (Intel Xeon), summing to 13 min."]}}